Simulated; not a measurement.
{"formula": "Na2Hf2SnSe6", "space_group": "C2/m", "property": "relaxed structure and formation energy", "method": {"name": "r²SCAN+rVV10", "program": "dft"}, "notes": ["A learned potential took the relaxation's first steps, and DFT finished it. No distortion of lower symmetry was looked for, except any that an order of spins or orbitals brings, so the crystal may be unstable against one.", "The values with spin–orbit coupling rest on a further run, with no atom moved. All the others leave it out.", "The hull is built from a list of measured and predicted phases of these elements, in the same method. Most of those were relaxed by a learned potential and then loosely by DFT, which in a few left the potential's cell as it was.", "In our tests the cohesive energies of 22 transition metals missed by 0.4 eV per atom on average, and a compound carries its elements' errors in proportion.", "A label such as Se1 counts that element's sites, in the structure's order.", "The formation energy is relative to bcc Na, hcp Hf, grey Sn and trigonal Se.", "Our list of phases has no other structure of this formula, so none was compared.", "The gap in r²SCAN+rVV10 is typically 20 to 30% too narrow, by our tests."], "structure": {"cell": {"a": 6.851, "b": 12.032, "c": 7.135, "beta": 107.7}, "sites": [["Na", "4g", 0, 0.1559, 0], ["Hf", "4h", 0, 0.3332, 0.5], ["Sn", "2c", 0, 0, 0.5], ["Se", "4i", 0.2937, 0, 0.2726], ["Se", "8j", 0.2494, 0.1805, 0.7241]], "relaxed_in": "r²SCAN+rVV10", "before_relaxation": {"source": "a calculated one from the Alexandria database", "space_group": "C2/m", "cell": {"a": 6.903, "b": 12.146, "c": 7.352, "beta": 107.41}, "sites": [["Na", "4g", 0, 0.157, 0], ["Hf", "4h", 0, 0.3334, 0.5], ["Sn", "2c", 0, 0, 0.5], ["Se", "4i", 0.296, 0, 0.2785], ["Se", "8j", 0.2485, 0.1818, 0.7187]]}}, "values": {"formation_energy_eV_per_atom": -1.324, "energy_above_hull_meV_per_atom": 19, "cohesive_energy_eV_per_atom": 4.53, "band_gap_eV": 1.38, "gap_is_direct": false, "least_direct_gap_eV": 1.61, "density_g_per_cm3": 5.9, "volume_Å3_per_atom": 25.47, "magnetic_order": "none", "formation_energy_with_spin_orbit_eV_per_atom": -1.319, "band_gap_with_spin_orbit_eV": 1.37, "least_direct_gap_with_spin_orbit_eV": 1.59, "dimensions_of_bonding": 3, "is_polar": false, "nearest_neighbours_Å": {"Hf–Se": 2.68, "Sn–Se": 2.92, "Na–Se": 2.94}, "neighbours": {"Na": "6 Se (2 at 2.94, 2 at 2.99 and 2 at 3.00 Å) [NaSe₆ octahedron, angles 80 to 102°]", "Hf": "6 Se (4 at 2.68 and 2 at 2.69 Å) [HfSe₆ octahedron, angles 84 to 95°]", "Sn": "6 Se (4 at 2.92 and 2 at 2.94 Å) [SnSe₆ octahedron, angles 84 to 96°]", "Se1": "2 Hf at 2.69 Å, 1 Sn at 2.94 Å and 2 Na at 3.00 Å", "Se2": "2 Hf at 2.68 Å, 1 Sn at 2.92 Å and 2 Na at 2.94 and 2.99 Å"}, "shortest_distances_of_other_pairs_Å": {"Na–Na": 3.75, "Hf–Hf": 3.97, "Hf–Sn": 3.97}, "lowest_mixture_of_other_formulas": [{"formula": "Na2HfSe3", "space_group": "C2/m", "share_of_atoms": 0.545, "formation_energy_eV_per_atom": -1.529, "structure_is_by_analogy": true}, {"formula": "HfSe2", "space_group": "P-3m1", "share_of_atoms": 0.273, "formation_energy_eV_per_atom": -1.545, "structure_is_from": "the Materials Project"}, {"formula": "SnSe", "space_group": "Pnma", "share_of_atoms": 0.182, "formation_energy_eV_per_atom": -0.478, "structure_is_from": "the Materials Project"}], "energy_above_that_mixture_meV_per_atom": 19}, "notes_on_the_results": {"notes": ["Through its 6 Se, Na shares edges with 3 Na, 4 Hf and 2 Sn, and corners with 4 Hf and 2 Sn. Through its 6 Se, Hf shares edges with 4 Na, 3 Hf and 3 Sn, and corners with 4 Na. Through its 6 Se, Sn shares edges with 4 Na and 6 Hf, and corners with 4 Na.", "No moments survive from a start with parallel spins.", "The band gap is indirect, from a point near k = (0, 0.39, 0) to a point near k = (0.28, 1, 0.25). The least direct gap lies at a point near k = (0, 0.5, 0). Here k is in the reciprocal axes of the conventional cell."], "on_the_method": {"known_error": "On compounds with a large volume per atom in our tests, it missed measured formation enthalpies by 0.06 eV per atom and volumes by 1.7% on average. Its competing phases and elements may have used any of our builds. Put on one zero, their energies agreed within 0.13 meV per atom in nine of ten, but about one magnetic run in fifty ended in another state."}}, "run_times": {"relaxation_and_ground_state": ["The learned potential PET-MAD, first guess at the structure, which DFT may not use (11 atoms): 11 s on 4 vCPUs (AMD EPYC).", "r²SCAN+rVV10 single point, 2 runs (11 atoms): 10 s (3×3×3 k-mesh) and 30 s (36 k-points, spin-polarised) on 4 vCPUs (Intel Xeon).", "r²SCAN+rVV10 single point (11 atoms, 160 k-points): 11 s on 16 vCPUs (AMD EPYC).", "r²SCAN+rVV10 relaxation (11 atoms, 36 k-points, 5 steps): 11 s on 16 vCPUs (Intel Xeon).", "r²SCAN+rVV10 single point with band energies, 2 runs (11 atoms, 36 k-points): 11 s (bands at 39 k-points) and 12 s (bands at 65 k-points) on 16 vCPUs (Intel Xeon).", "r²SCAN+rVV10 single point with band energies, 2 runs (11 atoms, 36 k-points): 19 s (bands at 15 k-points) and 36 s (bands at 30 k-points) on 4 vCPUs (Intel Xeon).", "r²SCAN+rVV10+SOC single point with band energies (11 atoms, 3×3×3 k-mesh, bands at 14 k-points): 18 s on 16 vCPUs (Intel Xeon).", "Together these used 24 vCPU-minutes."]}}